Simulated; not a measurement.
{"formula": "C16H12O2", "space_group": "P2_1", "property": "spin–orbit splittings at the band edges", "method": {"name": "r²SCAN with spin–orbit coupling", "program": "dft", "known_error": "In our tests on 11 semiconductors with no atom heavier than tellurium, r²SCAN's split-off energies were typically 5% under the measured ones (in Carrier and Wei, arXiv:cond-mat/0403409), while its gaps are usually too narrow, and its spin splittings have had only one test against measurement (Sakano et al., arXiv:1205.3005)."}, "notes": ["The bands, and so the gap, were made self-consistent with spin–orbit coupling, with no atom moved.", "Coordinates of k are in the reciprocal axes of the conventional cell.", "The remaining notes are on the crystal's structure and ground state.", "In a crystal of molecules, the gap in r²SCAN+rVV10 was typically 35 to 45% narrower than by G₀W₀ in our tests."], "values": {"r²SCAN_gap_without_the_coupling_eV": 2.45, "r²SCAN_gap_with_the_coupling_eV": 2.45, "valence_top_at": "zone-boundary point k = (0, 0, 0.5)", "conduction_bottom_at": "near k = (0.5, 0.42, 0)", "valence_spin_splitting_meV": 0, "valence_spin_splitting_coefficient_α_eV_Å": "under 0.05", "conduction_spin_splitting_meV": 0}, "structure": {"cell": {"a": 8.292, "b": 5.852, "c": 11.686, "beta": 97.12}, "sites": [["C", "2a", 0.0136, 0, 0.1998], ["C", "2a", 0.0149, 0.1434, 0.9071], ["C", "2a", 0.0821, 0.81, 0.1535], ["C", "2a", 0.1408, 0.3106, 0.5337], ["C", "2a", 0.1545, 0.5172, 0.8153], ["C", "2a", 0.1833, 0.1631, 0.9242], ["C", "2a", 0.252, 0.3519, 0.8764], ["C", "2a", 0.257, 0.693, 0.77], ["C", "2a", 0.2506, 0.2613, 0.4441], ["C", "2a", 0.2684, 0.4233, 0.3588], ["C", "2a", 0.3353, 0.0554, 0.4414], ["C", "2a", 0.366, 0.3804, 0.2731], ["C", "2a", 0.4248, 0.4089, 0.875], ["C", "2a", 0.4345, 0.6421, 0.8173], ["C", "2a", 0.4339, 0.012, 0.3557], ["C", "2a", 0.4497, 0.174, 0.2702], ["H", "2a", 0.0431, 0.4965, 0.059], ["H", "2a", 0.0134, 0.3051, 0.4954], ["H", "2a", 0.088, 0.1295, 0.2469], ["H", "2a", 0.1573, 0.1881, 0.6044], ["H", "2a", 0.1621, 0.4831, 0.5678], ["H", "2a", 0.213, 0.7924, 0.1629], ["H", "2a", 0.2038, 0.5846, 0.3597], ["H", "2a", 0.2589, 0.0355, 0.9724], ["H", "2a", 0.3256, 0.9286, 0.5082], ["H", "2a", 0.3797, 0.5081, 0.2077], ["H", "2a", 0.4652, 0.7629, 0.8888], ["H", "2a", 0.4994, 0.851, 0.3566], ["O", "2a", 0.211, 0.8479, 0.7054], ["O", "2a", 0.46, 0.7912, 0.0862]], "relaxed_in": "r²SCAN+rVV10", "starting_structure": "a measured one from the Crystallography Open Database"}, "ground_state": {"method": "r²SCAN+rVV10", "program": "dft", "energy_above_hull_meV_per_atom": 189, "magnetic_order": "none"}, "notes_on_the_results": {"notes": ["Without the coupling, neither edge is a threefold level that lies clear of the other bands, so no split-off energy is given.", "Spins at the valence edge: the band's two branches lie within 1 meV of each other. Near the zone-boundary point k = (0, 0, 0.5) they have no splitting that is linear in k, or one with a coefficient under 0.05 eV Å.", "Spins at the conduction edge: the band's two branches lie within 1 meV of each other. The edge lies 0.089 Å⁻¹ from the zone-boundary point k = (0.5, 0.5, 0), where time reversal makes them meet, and 6.6 meV lower than the band there. That is more than the splitting, so the edge has been moved by something else, and no linear coefficient describes it.", "The remaining notes are on the crystal's structure and ground state.", "Its volume ends 7% smaller than in the measured structure from which it began. The calculation leaves out thermal and zero-point expansion."]}, "run_times": {"this_property": ["r²SCAN single point, 2 runs (60 atoms): 10 s (18 k-points) and 44 s (80 k-points) on 16 vCPUs (Intel Xeon).", "r²SCAN single point with band energies, 3 runs (60 atoms, 18 k-points): from 14 s (bands at 14 k-points) to 33 s (bands at 89 k-points) on 16 vCPUs (Intel Xeon), summing to 77 s.", "r²SCAN+SOC single point with band energies (60 atoms, 18 k-points, with a search for the band edges over many further k-points): 2.5 min on 16 vCPUs (Intel Xeon).", "Together these used 74 vCPU-minutes."]}}